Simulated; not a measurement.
{"formula": "Cu3TiO4", "space_group": "P2_1/c", "property": "dielectric response", "method": {"name": "r²SCAN+U (U = 1.4 eV on Ti) finite displacements for the vibrations and the Born charges, by forces and Berry phases, and HSE06 perturbation theory for the electronic permittivity, at 0 K, in its magnetic order and averaged over that order's domains", "program": "dft", "known_error": "In our tests of this method on magnetic insulators in which HSE06 gave a value, most of them with a U, the electronic permittivity was typically 5% from the measured one (12 crystals, whose mean errors reached 10%), and the static one typically 7% (15, many measured at room temperature, whose mean errors reached 21%)."}, "notes": ["Perturbation theory here doesn't take r²SCAN with spin, so the electronic permittivity is HSE06's, on the same structure.", "The indices and the reflectance, at normal incidence, hold well below the gap and above the vibrations, and the polarisability is by Clausius and Mossotti's relation. A single permittivity is a mean over directions, and the single index and the reflectance follow from the mean electronic permittivity. The principal indices are listed lowest first, and the birefringence is their spread.", "Tensors have x along a and y in the plane of a and b, and a Born tensor is that of the atom at its site's listed position, with a row for each direction of the field. An element's sites are numbered in the structure's order.", "The listed frequencies are harmonic, at Γ and transverse, with each degenerate set given once. Stability away from Γ wasn't calculated.", "The remaining notes are on the crystal's structure and ground state.", "r²SCAN binds monovalent Cu in oxides too weakly against divalent Cu and the metal, by about 0.1 eV for each Cu atom in our test against measurement. So it makes Cu₂O unstable against CuO and Cu, though the real one is stable.", "r²SCAN+U can choose the wrong magnetic order, or give one to a crystal that really has none."], "caution": "Some of these results are doubtful; see the notes after them.", "structure": {"cell": {"a": 3.06, "b": 11.43, "c": 5.845, "beta": 116.87}, "sites": [["Cu", "2a", 0, 0, 0], ["Cu", "4e", 0.3042, 0.2493, 0.329], ["Ti", "2c", 0, 0, 0.5], ["O", "4e", 0.2447, 0.0931, 0.8057], ["O", "4e", 0.3552, 0.0891, 0.3425]], "relaxed_in": "r²SCAN+U (U = 1.4 eV on Ti)", "starting_structure": "a calculated one from the Materials Project"}, "values": {"static_permittivity": 27.4, "electronic_permittivity": 5.98, "ionic_permittivity": 21.4, "refractive_index": 2.45, "principal_refractive_indices": [2.325, 2.409, 2.597], "birefringence": 0.272, "reflectance_below_the_gap": 0.176, "electronic_polarisability_Å3_per_formula_unit": 13.6, "static_permittivity_tensor": [[53.4, 0, 1.8], [0, 9.15, 0], [1.8, 0, 19.5]], "electronic_permittivity_tensor": [[6.0, 0, -0.39], [0, 5.4, 0], [-0.39, 0, 6.54]], "born_charges_e": [{"site": "Cu1", "mean": 1.9, "tensor": [[1.82, -0.15, -0.18], [0.16, 1.04, -0.05], [-0.35, -0.38, 2.83]]}, {"site": "Cu2", "mean": 0.74, "tensor": [[0.56, 0.05, -0.03], [-0.07, 1.09, -0.04], [0, -0.08, 0.57]]}, {"site": "Ti", "mean": 5.85, "tensor": [[6.5, -0.77, -0.95], [0.08, 4.52, 0.78], [-0.28, 0.52, 6.53]]}, {"site": "O1", "mean": -2.23, "tensor": [[-1.67, 0.38, 0.5], [-0.11, -1.96, -0.77], [0.31, -0.49, -3.07]]}, {"site": "O2", "mean": -2.38, "tensor": [[-3.05, 0.23, 0.09], [0.01, -1.91, 0.38], [0, 0.39, -2.18]]}], "infrared_active_frequencies_cm-1": [40, 48, 60, 82, 91, 101, 113, 127, 135, 140, 173, 207, 236, 266, 291, 309, 334, 363, 374, 394, 404, 457, 465, 602, 633, 654, 693], "permittivity_that_each_adds": [0.01, 0.0, 0.05, 0.0, 9.76, 0.76, 0.07, 0.16, 0.92, 0.09, 1.3, 0.15, 2.2, 0.23, 0.05, 2.04, 0.02, 0.33, 0.12, 0.04, 1.86, 0.49, 0.1, 0.25, 0.01, 0.29, 0.08], "other_optical_frequencies_cm-1": [71, 79, 94, 100, 163, 204, 253, 283, 324, 339, 397, 398, 511, 531, 614, 652, 715, 745], "highest_polar_longitudinal_frequency_cm-1": 733}, "ground_state": {"method": "r²SCAN+U", "program": "dft", "energy_above_hull_meV_per_atom": 65, "magnetic_order": "antiferromagnetic"}, "notes_on_the_results": {"notes": ["Of the 21.4 that the ions add to the mean permittivity, 9.76 comes from the vibration at 91 cm⁻¹ (kinetic energy 61% Ti and 36% Cu), 2.20 from that at 236 cm⁻¹ (43% O, 31% Cu and 26% Ti) and 2.04 from that at 309 cm⁻¹ (70% O, 16% Cu and 14% Ti). The polar vibrations' mean frequency, weighted by what each adds and taken over inverse squares, is 121 cm⁻¹.", "The lowest optical vibration's kinetic energy is 39% Ti, 34% Cu and 27% O, and the highest one's 89% O and 11% Cu.", "Where the gap without exact exchange is narrow or closed, as it is here, HSE06's electronic permittivity can be far off.", "The structure's symmetry forbids piezoelectricity.", "For comparison, the crystal was relaxed again and calculated wholly in PBEsol, with a U of 7 eV on Cu. Its volume there is 0.3% smaller. Its gap on the k-mesh is then 1.55 eV. That gives a mean electronic permittivity of 6.89 and a static one of 53.0, with the lowest vibration at 26 cm⁻¹. That relaxation, and any run in PBEsol with phonons or Berry phases, count in this record's times, but not in its values.", "The remaining notes are on the crystal's structure and ground state.", "Started from a learned potential's guess instead, DFT relaxes the crystal into another form, with space group Pnnm and 11.72 Å³ per atom, which is 29 meV per atom lower.", "Another structure of this formula, one from the Materials Project in space group Pnnm, lies 29 meV per atom below the crystal.", "The crystal has moments on Cu, which has no U, and in our tests on such compounds the gap in r²SCAN+U was typically a third of HSE06's."]}, "run_times": {"this_property": ["r²SCAN+U finite-difference Γ-point phonons with their ground state (32 atoms, 60 k-points, spin-polarised): 26 min on 16 vCPUs (AMD EPYC).", "r²SCAN+U single point with Berry-phase polarisation, 49 runs (32 atoms, 168 k-points, spin-polarised): 74 s to 3.2 min each on 16 vCPUs (AMD EPYC), summing to 2.2 h.", "HSE06 single point (32 atoms, 24 k-points, spin-polarised): 2.1 min on 16 vCPUs (AMD EPYC).", "HSE06 DFPT permittivity and Born charges with their ground state (32 atoms, 24 k-points, further k-points of its own for the field's response, spin-polarised): 20 min on 32 vCPUs (AMD EPYC).", "PBEsol+U single point, 2 runs (32 atoms, 24 k-points, spin-polarised): 35 to 52 s each on 4 vCPUs (AMD EPYC).", "PBEsol+U single point (32 atoms, 126 k-points, spin-polarised): 59 s on 16 vCPUs (AMD EPYC).", "PBEsol+U search for the lowest filling of the orbitals (32 atoms, 8 k-points, spin-polarised, light settings): 87 s on 4 vCPUs (AMD EPYC).", "PBEsol+U relaxation (32 atoms, 24 k-points, spin-polarised, 6 steps): 39 s on 16 vCPUs (AMD EPYC).", "PBEsol+U single point with band energies, 3 runs (32 atoms, 126 k-points, spin-polarised): from 73 s (bands at 27 k-points) to 1.7 min (bands at 77 k-points) on 16 vCPUs (AMD EPYC), summing to 4.4 min.", "PBEsol+U DFPT Γ-point phonons, permittivity and Born charges with their ground state (32 atoms, 48 k-points, further k-points of its own for the field's response, spin-polarised): 19 min on 16 vCPUs (AMD EPYC).", "PBEsol+U DFPT Γ-point phonons with their ground state (32 atoms, 168 k-points, spin-polarised): 31 min on 16 vCPUs (AMD EPYC).", "Together these used 68 vCPU-hours."]}}